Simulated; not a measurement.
{"formula": "RbTl2UI8", "space_group": "P-1", "property": "relaxed structure and formation energy", "method": {"name": "r²SCAN+U (U = 1 eV on uranium)", "program": "dft", "known_error": "On oxides and halides of Ce and uranium in our tests, it missed measured formation enthalpies by 0.04 eV per atom on average."}, "notes": ["DFT took every step of the relaxation. No distortion of lower symmetry was looked for, except any that an order of spins or orbitals brings, so the crystal may be unstable against one.", "The values with spin–orbit coupling rest on a further run, with no atom moved and the spins started along c. All the others leave it out.", "The hull is built from a list of measured and predicted phases of these elements, in the same method. Most of those were relaxed by a learned potential and then loosely by DFT, which in a few left the potential's cell as it was.", "The energies of the metals with a U, and of O₂, F₂ and Cl₂, each have a shift that is fitted to measured formation enthalpies.", "A label such as I1 counts that element's sites, in the structure's order.", "The formation energy is relative to bcc Rb, hcp Tl, uranium's fitted energy and solid I₂.", "Our list of phases has no other structure of this formula, so none was compared.", "The moments on uranium are the spins alone, without the orbital moment, which opposes the spin and is usually as large or larger. The real moments on uranium, and their order, may be quite different, or they may vanish.", "Uranium has no stable isotope, so this crystal is radioactive.", "Its gap is called direct or indirect in the zone of the magnetic cell, which is twice as large as the crystal's primitive cell and folds its bands.", "The formation energy isn't corrected for spin–orbit coupling.", "In our tests on UO₂, CeO₂ and CeF₃, the gap in r²SCAN+U was about 1 to 3 eV too narrow (against the measured gaps in Chen and Kaltsoyannis, J. Phys. Chem. C 126, 11426, 2022; Lukens et al., Chemical Science, 2023; and Itoh et al., Journal of Luminescence, 2009).", "r²SCAN+U can choose the wrong magnetic order, or give one to a crystal that really has none."], "caution": "Some of these results are doubtful; see the notes after them.", "values": {"formation_energy_eV_per_atom": -0.95, "energy_above_hull_meV_per_atom": 83, "band_gap_eV": 0.44, "gap_is_direct": true, "least_direct_gap_eV": 0.44, "density_g_per_cm3": 5.05, "volume_Å3_per_atom": 47.87, "magnetic_order": "antiferromagnetic", "kind_of_order_is_decided_in_this_method": true, "net_moment_μB_per_formula_unit": 0.0, "band_gap_with_spin_orbit_eV": 0.39, "dimensions_of_bonding": 2, "is_polar": false, "nearest_neighbours_Å": {"U–I": 2.91, "Tl–I": 3.2, "Rb–I": 3.7}, "neighbours": {"Rb": "6 I (2 at 3.70, 2 at 3.76 and 2 at 3.83 Å)", "Tl": "3 I (1 at 3.20, 1 at 3.25 and 1 at 3.71 Å, the nearest two 84° apart) [TlI₃, with angles of 77, 84 and 95°; 2 more I at 3.97 to 4.02 Å]", "U": "6 I (2 at 2.91 and 4 at 2.96 Å) [UI₆ octahedron]", "I1": "1 U at 2.91 Å", "I2": "1 U at 2.96 Å and 1 Rb at 3.76 Å", "I3": "1 U at 2.96 Å, 1 Tl at 3.71 Å and 1 Rb at 3.83 Å", "I4": "2 Tl at 3.20 and 3.25 Å (96° apart) and 1 Rb at 3.70 Å"}, "lowest_mixture_of_other_formulas": [{"formula": "Tl2UI6", "space_group": "P2_1/c", "share_of_atoms": 0.562, "formation_energy_eV_per_atom": -0.979, "structure_is_from": "Alexandria"}, {"formula": "Rb2UI6", "space_group": "P2_1/c", "share_of_atoms": 0.188, "formation_energy_eV_per_atom": -1.43, "structure_is_from": "Alexandria"}, {"formula": "RbI3", "space_group": "Pnma", "share_of_atoms": 0.167, "formation_energy_eV_per_atom": -0.909, "structure_is_from": "the Materials Project"}, {"formula": "TlI", "space_group": "Cmcm", "share_of_atoms": 0.083, "formation_energy_eV_per_atom": -0.754, "structure_is_from": "the Materials Project"}], "energy_above_that_mixture_meV_per_atom": 83}, "structure": {"cell": {"a": 7.706, "b": 7.84, "c": 9.996, "alpha": 94.7, "beta": 106.86, "gamma": 92.63}, "sites": [["Rb", "1a", 0, 0, 0], ["Tl", "2i", 0.4021, 0.4884, 0.7485], ["U", "1b", 0, 0, 0.5], ["I", "2i", 0.1178, 0.6806, 0.3968], ["I", "2i", 0.2376, 0.1906, 0.3691], ["I", "2i", 0.3081, 0.0232, 0.7613], ["I", "2i", 0.2491, 0.6073, 0.0041]], "relaxed_in": "r²SCAN+U (U = 1 eV on uranium)", "before_relaxation": {"source": "a calculated one from the Alexandria database", "space_group": "P-1", "cell": {"a": 7.501, "b": 8.407, "c": 10.397, "alpha": 90.19, "beta": 90.61, "gamma": 91.67}, "sites": [["Rb", "1a", 0, 0, 0], ["Tl", "2i", 0.4952, 0.5004, 0.7695], ["U", "1b", 0, 0, 0.5], ["I", "2i", 0.1943, 0.7042, 0.4954], ["I", "2i", 0.2415, 0.134, 0.3036], ["I", "2i", 0.2472, 0.1258, 0.7007], ["I", "2i", 0.2794, 0.6622, 0.0014]]}}, "notes_on_the_results": {"notes": ["The crystal's relaxation moved far from the starting structure.", "Through its 3 I, Tl shares an edge with 1 Tl, and a corner with 1 U. Through its 6 I, U shares corners with 2 Tl. That count leaves out Rb.", "The strongest bonds, judged by their lengths, form layers, and the shortest contact between those is Tl–I at 3.71 Å.", "Occupations of the f shells' natural orbitals, out of 1 for each spin, with U = 1 eV on uranium: U, majority 1.00, 0.40, 0.35, 0.32, 0.07 × 2, 0.06 and minority 0.13, 0.12 × 2, 0.06 × 2, 0.05, 0.00. These 5f orbitals are found without spin–orbit coupling, which would mix them, so the real states are combinations of them.", "The electrons with a U may settle in several states, and this is the lowest that a search found in this cell.", "Spin–orbit coupling changes the gap by at most a third, and on average narrows the direct gaps by under a third of the least one, so the bands are taken not to be inverted by it. Its band edges weren't searched for again with spin–orbit coupling, so its gap with that may be too wide."]}, "run_times": {"relaxation_and_ground_state": ["The learned potential PET-OMat, first guess at the structure, which DFT may not use (12 atoms): 11 s on 4 vCPUs (AMD EPYC).", "r²SCAN+U single point, 8 runs (12 atoms): from 1.9 min (36 k-points, light settings) to 5.8 min (18 k-points, spin-polarised) on 4 vCPUs (Intel Xeon), summing to 25 min.", "r²SCAN+U single point, 38 runs (spin-polarised): from 34 s (12 atoms, 48 k-points, light settings) to 6.4 min (24 atoms, 24 k-points, light settings) on 16 vCPUs, summing to 85 min.", "r²SCAN+U search for the lowest filling of the orbitals, 4 runs (4 k-points, spin-polarised, light settings): from 2.6 min (24 atoms) to 5.6 min (12 atoms) on 4 vCPUs (Intel Xeon), summing to 17 min.", "r²SCAN+U relaxation, unconverged, 2 runs (12 atoms, 32 k-points, spin-polarised, 30 steps): 41 to 52 min each on 16 vCPUs (Intel Xeon).", "r²SCAN+U relaxation, 9 runs (spin-polarised): from 2.1 min (12 atoms, 18 k-points, 4 steps) to 17 min (24 atoms, 45 k-points, 2 steps) on 16 vCPUs, summing to 76 min.", "r²SCAN+U single point with band energies, 4 runs (24 atoms, spin-polarised): from 99 s (12 k-points, bands at 13 k-points) to 13 min (36 k-points, bands at 107 k-points) on 16 vCPUs (Intel Xeon), summing to 28 min.", "r²SCAN+U+SOC single point with band energies (24 atoms, 12 k-points, bands at 13 k-points): 19 min on 32 vCPUs (Intel Xeon).", "Together these used 88 vCPU-hours."]}}